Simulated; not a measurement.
{"formula": "InGa7As8", "space_group": "F-43m", "property": "barrier to an ion's migration", "of": {"ion": "In", "charge": 3, "mechanism": "interstitial", "path": "the easiest"}, "method": {"name": "r²SCAN in a supercell, on paths from nudged elastic bands in the learned potential PET-MAD", "program": "The DFT code, with UPET 0.3.1 and ASE 3.30 for the paths", "known_error": "For insulators' own interstitials we have compared only four barriers with measurements, and plain r²SCAN was 0.2 to 0.4 eV too low for F in three fluorites, and 0.06 for Ag in AgBr."}, "caution": "Some of these results are doubtful; see the notes after them.", "structure": {"cell": {"a": 11.448}, "sites": [["In", "4a", 0, 0, 0], ["Ga", "4b", 0.5, 0.5, 0.5], ["Ga", "24g", 0.0001, 0.25, 0.25], ["As", "16e", 0.1298, 0.1298, 0.1298], ["As", "16e", 0.625, 0.625, 0.625]], "relaxed_in": "r²SCAN", "starting_structure": "an ordered model of a disordered alloy, made by putting other elements into a structure from the Materials Project or the Crystallography Open Database and relaxing it with the learned potential PET-OMat"}, "values": {"barrier_eV": null}, "ground_state": {"method": "r²SCAN", "program": "dft", "energy_above_hull_meV_per_atom": 14, "magnetic_order": "none"}, "notes_on_the_results": {"notes": ["No barrier is given, since with the charge of In as a simple ion, the supercell of one of the interstitial's forms has no gap left, so either that isn't its charge or the supercell is too small.", "The search ran in the learned potential PET-MAD, in a supercell of 64 atoms that repeats every 11.4 Å, with the crystal's lattice held. The interstitial is made by adding In³⁺, against a uniform background charge. A real interstitial may take a lower charge than that.", "As the potential relaxes it in this supercell, without DFT, the interstitial can rest in several forms. Form A is at (0.12, 0.38, 0.12), with 4 Ga at 2.70 Å and 6 As at 2.89 to 2.94 Å. Form B, which is 0.04 eV higher, is at (0.37, 0.63, 0.13), with 3 Ga at 2.68 Å, 1 In at 2.79 Å and 6 As at 2.94 to 2.98 Å. Form C, which is 0.09 eV higher, is at (0.25, 0.50, 0.00), with 4 As at 2.63 Å, 5 Ga at 3.00 Å and 1 In at 3.03 Å. Form D, which is 0.09 eV higher, is at (0.25, 0.25, 0.75), with 4 As at 2.63 Å and 6 Ga at 3.01 Å. In r²SCAN, form C is the lowest, and form D is 0.14 eV higher, form B is 0.24 eV higher and form A is 0.24 eV higher.", "Energies are counted from the interstitial's lowest form, and the potential's values, in the same supercell, are in brackets. Those, and the lengths of the hops, come from structures that the potential relaxed and DFT didn't. The interstitial's hops calculated in r²SCAN are one from form C to form B, of 2.49 Å along ⟨111⟩, with its saddle at 0.65 eV (0.98); one from form D to form B, of 2.44 Å along ⟨111⟩, at 0.68 eV (0.88).", "The potential's own energies, on structures that it relaxed and DFT didn't, give 0.98 eV in this supercell. Taken as they stand, DFT's give a path in all three directions at 0.68 eV. That figure fails a check, so it may be far off, and doesn't count as a value.", "In the supercell the potential has 0.98 eV for the saddle that limits its own easiest path, and on the same structures, with no atom moved, a second potential, PET-OMat, has 0.86 eV.", "The remaining notes are on the crystal's structure and ground state.", "At its size, the gap in r²SCAN is typically 20 to 40% too narrow, by our tests, and can be under half the real one."]}, "run_times": {"this_property": ["The learned potential PET-MAD, relaxations and nudged elastic bands for an interstitial's hops (65 atoms, at least 4 paths, minima and saddles relaxed again with 257 atoms): 73 s on 16 vCPUs (Intel Xeon).", "The learned potential PET-MAD, finite-difference Hessian to precondition DFT's steps, 6 runs (65 atoms): 77 to 81 s each on 4 vCPUs (AMD EPYC), summing to 7.9 min.", "r²SCAN single point, 13 runs (65 atoms, 4 k-points, charged cell): 27 to 62 s each on 4 vCPUs (AMD EPYC), summing to 8.5 min.", "r²SCAN single point, 2 runs (65 atoms, 4 k-points, charged cell): 23 s each on 16 vCPUs (AMD EPYC).", "Together these used 97 vCPU-minutes."]}}